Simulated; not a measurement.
{"formula": "BaIn2O4", "space_group": "P2_1/c", "property": "relaxed structure and ground state", "method": {"name": "MS2", "program": "VASP 6.6.1", "in_general": "The crystal is relaxed with density functional theory in VASP, a plane-wave PAW code, using MS2, a meta-GGA functional, with spin. DFT starts from a learned potential's guess (PET-MAD or PET-OMat) where that lies near the starting structure, and from the starting structure too where the guess goes far. A few collinear magnetic orders are tried wherever a moment survives, and the relaxation keeps the starting symmetry unless such an order lowers it. All this is at 0 K, for perfectly ordered crystals, without zero-point energy, spin–orbit coupling, a Hubbard U or long-range dispersion forces. VASP gives the energies, forces and stresses, and our own optimiser moves the atoms and the cell, with the stress corrected for the finite cutoff. In our tests, runs on one structure settled in states up to 0.17 eV per atom apart, and volumes were up to 8% too small."}, "structure": {"cell": {"a": 10.411, "b": 5.847, "c": 14.464, "beta": 110.04}, "sites": [["Ba", "4e", 0.0801, 0.2451, 0.4395], ["Ba", "4e", 0.2457, 0.7445, 0.309], ["In", "4e", 0.0821, 0.2446, 0.1866], ["In", "4e", 0.2733, 0.7486, 0.5699], ["In", "4e", 0.3782, 0.2448, 0.6928], ["In", "4e", 0.4451, 0.2463, 0.4457], ["O", "4e", 0.0095, 0.0231, 0.2702], ["O", "4e", 0.0912, 0.6918, 0.4462], ["O", "4e", 0.1881, 0.0425, 0.6138], ["O", "4e", 0.2153, 0.5075, 0.655], ["O", "4e", 0.2831, 0.1988, 0.8163], ["O", "4e", 0.3663, 0.5759, 0.979], ["O", "4e", 0.4186, 0.0531, 0.0652], ["O", "4e", 0.462, 0.5965, 0.1905]], "relaxed_in": "MS2", "starting_structure": "a calculated one from the Materials Project", "before_relaxation": {"space_group": "P2_1/c", "cell": {"a": 10.577, "b": 5.93, "c": 14.674, "beta": 109.97}, "sites": [["Ba", "4e", 0.0797, 0.2437, 0.4388], ["Ba", "4e", 0.2447, 0.7424, 0.3093], ["In", "4e", 0.0822, 0.2426, 0.1863], ["In", "4e", 0.2733, 0.7492, 0.5704], ["In", "4e", 0.3788, 0.2457, 0.6939], ["In", "4e", 0.4443, 0.2461, 0.4468], ["O", "4e", 0.0093, 0.0172, 0.2682], ["O", "4e", 0.0907, 0.6934, 0.4469], ["O", "4e", 0.1883, 0.0432, 0.6146], ["O", "4e", 0.2167, 0.5073, 0.6556], ["O", "4e", 0.2835, 0.2016, 0.8177], ["O", "4e", 0.3674, 0.5788, 0.9798], ["O", "4e", 0.4186, 0.0523, 0.0652], ["O", "4e", 0.4602, 0.5962, 0.1917]]}}, "values": {"volume_Å3_per_atom": 14.77, "density_g_per_cm3": 6.92, "formation_energy_eV_per_atom": -1.924, "band_gap_eV": 1.41, "least_direct_gap_eV": 1.41, "magnetic_order": "none"}, "notes_on_the_results": {"notes": ["Relaxed BaIn₂O₄: space group P2_1/c, 56 atoms in the primitive cell, 14.77 Å³ per atom, 6.92 g/cm³", "Neighbours: Ba1 has 11 O at 2.61 to 3.40 Å [1 more O at 3.57 Å]. Ba2 has 9 O at 2.57 to 3.38 Å [1 more O at 3.52 Å]. In1 has 6 O at 2.08 to 2.31 Å [InO₆ octahedron, uneven bonds, angles 79 to 97°]. In2 has 6 O at 2.09 to 2.34 Å [InO₆ octahedron, uneven bonds, angles 78 to 105°]. In3 has 6 O at 2.13 to 2.35 Å. In4 has 6 O (5 at 2.07 to 2.33 and 1 at 2.63 Å). O1 has 2 In at 2.08 and 2.09 Å (162° apart) and 4 Ba (3 at 2.64 to 2.84 and 1 at 3.28 Å). O2 has 2 In at 2.14 and 2.16 Å (162° apart) and 4 Ba at 2.61 to 3.24 Å. O3 and O4 have 3 In at 2.09 to 2.25 Å and 3 Ba (1 at 2.58 to 2.66 and 2 at 3.12 to 3.32 Å). O5 has 3 In (1 at 2.07, 1 at 2.31 and 1 at 2.34 Å) and 3 Ba (1 at 2.62, 1 at 3.21 and 1 at 3.28 Å). O6 has 3 In (2 at 2.14 and 1 at 2.17 Å) and 2 Ba at 2.57 and 3.40 Å. O7 has 4 In at 2.18 to 2.35 Å. O8 has 4 In (3 at 2.13 to 2.32 and 1 at 2.63 Å) and 1 Ba at 3.38 Å. The shortest In–In distance is 3.02 Å and Ba–In 3.44 Å.", "Formation energy: −1.924 eV per atom, from bcc Ba (space group Im-3m), tetragonal In (space group I4/mmm) and O₂ molecules.", "Magnetism: no moments survive from a start with parallel spins.", "Band gap (MS2): 1.41 eV, direct, at Γ."]}, "run_times": {"this_calculation": ["The learned potential PET-MAD, first guess at the structure, which DFT may not use (56 atoms): 16 s on 4 vCPUs (Intel Xeon).", "VASP, MS2 single point, 2 runs (56 atoms): 23 min (8 k-points, spin-polarised, light settings) and 48 min (30 k-points) on 16 vCPUs.", "The learned potential PET-OMat, finite-difference Hessian to precondition DFT's relaxation (56 atoms): 21 s on 4 vCPUs (AMD EPYC).", "VASP, MS2 relaxation (56 atoms, 8 k-points, 3 steps): 33 min on 16 vCPUs (Intel Xeon).", "VASP, MS2 single point with band energies (56 atoms, 12 k-points, bands at 58 k-points): 2.2 h on 16 vCPUs (AMD EPYC).", "Together these used 63 vCPU-hours."]}}